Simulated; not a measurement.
{"reaction": "[Hf(OH)₄(H₂O)₂] + HSO₃⁻ + H⁺ ⇌ [Hf(SO₃)(OH)₂(H₂O)₃] + H₂O", "what": "Exchange of hydroxide, oxide or water for HSO₃⁻, and a proton, to give Hf(IV) with 1 × sulfite, at a net charge of 0", "ligand": {"name": "sulfite", "as_a_neutral_molecule": "H₂SO₃", "SMILES_without_its_movable_protons,_and_with_its_donors_numbered": "[O-:1][S:4]([O-:2])=[O:3]"}, "about": "An equilibrium in water at 25 °C and infinite dilution, of the sort that decides what wet etches, cleans and polishes dissolve and keep in solution. A complex here has one central atom, and is given in its lowest form found, with whatever number of bound waters that has. Ions and ligands are crossed to fill series, so many of these species would really precipitate, polymerise or react further, or form too slowly to be seen, and none of that is considered.", "series": ["Exchange of hydroxide, oxide or water for HSO₃⁻, and a proton, to give M(IV) with 1 × sulfite, at a net charge of 0", "Exchange of hydroxide, oxide or water for L, with a charge of −1, and a proton, to give Hf(IV) with 1 × L, at a net charge of 0", "Exchange of hydroxide, oxide or water for HSO₃⁻, and a proton, to give Hf(IV) with n × sulfite, at a net charge of 0", "Exchange of hydroxide, oxide or water for HSO₃⁻, and a proton, to give Hf(IV) with 1 × sulfite, at a net charge of q"], "method": {"solvent": "There are two models of the water, both inside a continuum. The fuller one gives each solute 12 explicit outer waters, beyond any that are bound to its centre. The other has no outer waters. The continuum has no hydrogen bonds, and hydrates small or highly charged ions too weakly, so without outer waters a reaction that neutralises charge is often too favourable by many powers of ten.", "structures": "The learned potential OrbMol-v2, with a cheap continuum and corrections from DFT, searched the number of bound waters, the donors, the protons' places, the shape and the conformation. The lowest forms were then relaxed in B3LYP-D4 by PySCF, in C-PCM water with SMD's radii, with def2-SVP on H to F, def2-TZVP on heavier atoms (less the main groups' f functions), and diffuse functions on N, chalcogens and halogens. They were ranked by their free energy in ωB97M-V, the main method, less 8 kJ/mol for each bound water, which is our estimate of its gain from outer waters. The lowest was given outer waters, as were any close second and any likely form with one or two more bound waters, which may last only among outer ones. The lowest of those was then taken, by that method and the potential's vibrations, or by DFT's own where those were in doubt. It's used in every method. The model with no outer waters uses the form from which that cluster was begun, which needn't be its own lowest. Except under its clusters, a species is described below as it is with no outer waters.", "outer_waters": "The learned potential searched about 250 arrangements of the outer waters on that form, and B3LYP-D4 relaxed the whole of the likeliest cluster in which the solute keeps its protons and ligands. Its vibrations are from one-sided differences of DFT's forces, less the potential's estimate of their anharmonic error. A solute X has the chemical potential of X(H₂O)₁₂, less that of (H₂O)₁₂ at a twelfth of the liquid's concentration. One minimum so stands for the liquid's many arrangements. Bound waters may come off as it relaxes, which leaves more than 12 outer ones, and those further ones are subtracted at water's own chemical potential. The solute's conformation isn't searched again among the waters, so it may keep an inner hydrogen bond that they would really open. A free ligand, or an ion with only water's ligands, usually has the mean of two or three independent searches. Any CCSD(T) value with outer waters is ωB97M-V's, plus what CCSD(T) changes in the reaction without them, in which each proton is for this counted as H₃O⁺ less H₂O. There is none if a species has another form among the waters.", "free_energies": "All methods share the terms for nuclear motion: a rigid rotor with B3LYP-D4's unscaled harmonic vibrations, from differences of its forces, with Grimme's free-rotor entropy for modes under about 100 cm⁻¹. Small imaginary wavenumbers, which waters' nearly free turns often give, count as real. The terms include the spin's multiplicity and the symmetry number, which for a complex and its clusters is that of its donors on the nearest ideal polyhedron, halved if it's chiral and its ligand isn't. A linear complex has the whole molecule's, if that is larger. Other forms, conformers and orbital degeneracy aren't counted. Solutes are at 1 mol/L, and water is the pure liquid.", "stand_ins": "So it searched again, with a closed-shell element standing in for the centre, for the outer waters of [Hf(OH)₄(H₂O)₂], and for the outer waters of [Hf(SO₃)(OH)₂(H₂O)₃]. DFT relaxed both results with the real element, and the second was taken if it was clearly lower or a new form.", "energies": "Final energies are single points by PySCF, in the def2-TZVPD basis with density fitting, in SMD's continuum of water at 25 °C, with SMD18's radii for Br and I and at least 2 Å for each metal. Elements past Kr have def2's scalar-relativistic core potentials, and there is no other relativity, no spin–orbit coupling and no counterpoise correction. The second continuum is C-PCM, with 1.2 times the van der Waals radii (1.32 Å for H, and at least 2.4 Å for metals) and no surface tensions. The values in a vacuum are on the same structures. There most ions with two or more negative charges don't bind their last electrons, which only the basis holds in. CCSD(T) is a composite estimate of its basis limit in a vacuum, with ωB97M-V's solvation energy added: Hartree–Fock in quadruple zeta, MP2's correlation extrapolated from triple and quadruple zeta (both by PySCF), and Psi4's DLPNO-CCSD(T) less its local MP2 in triple zeta, with its normal cut-offs, but for a tight one on pairs and looser ones on triples. The bases are jun-cc-pV(n+d)Z for H, B to F and Al to Cl, cc-pwCVnZ for the d block, and aug-cc-pwCVnZ less its highest diffuse shell for the heavier p block, with core potentials from Cu on. The d block's outer cores and the heavier p block's d shells are correlated, and other cores are frozen. On 14 small reactions of ours, the local approximation was 0.014 eV (0.6% of their mean size) from canonical CCSD(T) on average, and at most 0.04 eV (3%), and bound every complex a little too weakly.", "water": "With outer waters, a water molecule's chemical potential is the step from (H₂O)₁₂ to (H₂O)₁₃, by the means of about 16 searches of each. Without them, it's that of one molecule in the continuum, at 55.34 mol/L.", "protons": "With outer waters, the proton's chemical potential is calculated, as the step from (H₂O)₁₂ to H⁺(H₂O)₁₂. Without them it isn't calculated: its hydration free energy is −1112.5 kJ/mol, which Tissandier and colleagues derived from measurements (as given by Kelly, Cramer and Truhlar, J. Phys. Chem. B 111, 408).", "properties": "Charges, spins and Wiberg's bond orders are of ωB97M-V's orbitals in SMD, in intrinsic atomic orbitals that are built on the free atoms' Hartree–Fock orbitals. The frontier levels are that calculation's too, where the lowest empty one is often a diffuse state, and the dipole is about the centre of mass.", "tests": "Of 464 species that were searched again with twice the starts, 13 came out over 14 kJ/mol lower with outer waters, which is 2.5 powers of ten in a constant, and 13 as much higher. The largest fall was 25 kJ/mol. Of 925 searches of outer waters on ions that had several, 1 ended over 25 kJ/mol above their middle one, or the lower of two. Such a stray is left out, but wouldn't be noticed in a complex with a ligand, which nearly always has only one. In 189 reactions with no outer waters, ωB97M-V/def2-QZVPPD was 2.9 kJ/mol from the main method on average (4.2% of their free energies' mean size). In 189 reactions with no outer waters, ωB97M-V by Psi4 was 0.9 kJ/mol from the main method on average (1.3% of their free energies' mean size).", "runs": "The runs below include those on rival forms, whose warnings needn't apply to the forms that are used."}, "results": [{"model": "with 12 outer waters", "equation": "[Hf(OH)₄(H₂O)₂] + HSO₃⁻ + H⁺ ⇌ [Hf(SO₃)(OH)₂(H₂O)₃] + H₂O", "known_error": "We found too few measured constants of this sort to check it. As a rough guide, this is the check of our binding constants. Against 553 binding constants that were measured, or follow from measured constants, ωB97M-V's values with 12 outer waters were 2.5 powers of ten off on average (50% of their mean size), with a mean error of +1.8.", "scatter": "Independent searches of one solute's outer waters scatter by about 6 kJ/mol, which here is a standard deviation of about 1.3 in the value.", "log₁₀ K of exchange": {"ωB97M-V": 9.4, "PBE0-D3(BJ)": 7.2, "r²SCAN-D4": 7.0, "CCSD(T)": 10.4}, "agreement": "The 4 methods agree in sign, and span 3.4, or 36% of ωB97M-V's value. They share the structures and the model of the water, whose errors aren't in that spread."}, {"model": "with no outer waters", "equation": "[Hf(OH)₄(H₂O)₂] + HSO₃⁻ + H⁺ ⇌ [Hf(SO₃)(OH)₂(H₂O)₃] + H₂O", "known_error": "We found too few measured constants of this sort to check it. As a rough guide, this is the check of our binding constants. Against 553 binding constants that were measured, or follow from measured constants, ωB97M-V's values with no outer waters were 9.3 powers of ten off on average (185% of their mean size), with a mean error of +9.3.", "log₁₀ K of exchange": {"ωB97M-V": 8.7, "PBE0-D3(BJ)": 10.1, "r²SCAN-D4": 9.1, "LC-ωPBE-D3(BJ)": 11.5, "CCSD(T)": 11.4}, "agreement": "The 5 methods agree in sign, and span 2.8, or 32% of ωB97M-V's value. They share the structures and the model of the water, whose errors aren't in that spread.", "in_another_continuum": {"ωB97M-V in C-PCM": 9.1}}], "free_energy's_parts_kJ_per_mol": {"ωB97M-V energy in a vacuum": -1467.3, "ωB97M-V SMD solvation": 223.9, "the protons' cited hydration": 1112.5, "B3LYP-D4 nuclear motion, with spin and symmetry": 81.1, "total with no outer waters": -49.8, "ωB97M-V change to the model with outer waters": -3.7, "total with 12 outer waters": -53.5}, "species": [{"species": "[Hf(OH)₄(H₂O)₂]", "spin": "singlet", "coordination_number": 6, "shape": "distorted octahedral", "opposite_each_other": ["H₂O and OH", "H₂O and OH", "OH and OH"], "bonds_to_the_centre": [{"donor": "OH", "B3LYP-D4_lengths_Å": [2.021, 2.024, 2.038, 2.04], "ωB97M-V_bond_orders": [0.82, 0.81, 0.76, 0.76]}, {"donor": "H₂O", "B3LYP-D4_lengths_Å": [2.356, 2.368], "ωB97M-V_bond_orders": [0.29, 0.28]}], "ωB97M-V_charges_e": {"Hf": 1.69, "H₂O, on average": 0.17, "OH, on average": -0.51}, "most_positive_proton": {"on": "O", "ωB97M-V_charge_e": 0.435, "B3LYP-D4_bond_length_Å": 0.971}, "ωB97M-V_levels_eV": {"highest filled": -10.552, "lowest empty": 0.599}, "ωB97M-V_dipole_D": 15.72, "ωB97M-V_SMD_solvation_energy_kJ_per_mol": -217.2, "CCSD_T1_diagnostic": 0.015, "B3LYP-D4_zero_point_energy_kJ_per_mol": 253.5, "symmetry_number": 2, "searched": {"relaxations by the learned potential": 264, "constitutions ranked by DFT": 9, "forms that DFT began to relax": 6}, "other_forms": [{"form": "[Hf(OH)₄(H₂O)]", "spin": "singlet", "shape": "trigonal bipyramidal", "donors": {"OH": 4, "H₂O": 1}, "free_energy_above_it_with_no_outer_waters_kJ_per_mol": {"ωB97M-V": 10.7, "PBE0-D3(BJ)": 4.7, "r²SCAN-D4": 11.2, "LC-ωPBE-D3(BJ)": 7.1}}], "its_clusters_with_outer_waters": [{"hydrogen_bonds_given_to_the_outer_waters": 7, "hydrogen_bonds_taken_from_them": 5, "ωB97M-V_charge_on_them_e": 0.03, "B3LYP-D4_bonds_to_the_centre_Å": {"OH": [1.998, 2.036, 2.067, 2.097], "H₂O": [2.283, 2.369]}, "ωB97M-V_chemical_potential_less_that_with_no_outer_waters_kJ_per_mol": -18.2}, {"hydrogen_bonds_given_to_the_outer_waters": 8, "hydrogen_bonds_taken_from_them": 5, "ωB97M-V_charge_on_them_e": 0.0, "B3LYP-D4_bonds_to_the_centre_Å": {"OH": [2.013, 2.021, 2.071, 2.114], "H₂O": [2.293, 2.334]}, "ωB97M-V_chemical_potential_less_that_with_no_outer_waters_kJ_per_mol": -17.4}, {"hydrogen_bonds_given_to_the_outer_waters": 6, "hydrogen_bonds_taken_from_them": 4, "ωB97M-V_charge_on_them_e": 0.13, "B3LYP-D4_bonds_to_the_centre_Å": {"OH": [2.0, 2.057, 2.061, 2.087], "H₂O": [2.28, 2.326]}, "ωB97M-V_chemical_potential_less_that_with_no_outer_waters_kJ_per_mol": -18.5}]}, {"species": "HSO₃⁻", "spin": "singlet", "the_ligands'_movable_protons_are_on": {"O": 1}, "most_positive_proton": {"on": "O", "ωB97M-V_charge_e": 0.393, "B3LYP-D4_bond_length_Å": 0.974}, "ωB97M-V_most_negative_donor's_charge_e": -1.08, "ωB97M-V_levels_eV": {"highest filled": -8.952, "lowest empty": 1.241}, "ωB97M-V_dipole_D": 4.42, "ωB97M-V_SMD_solvation_energy_kJ_per_mol": -289.7, "CCSD_T1_diagnostic": 0.0192, "B3LYP-D4_zero_point_energy_kJ_per_mol": 53.7, "symmetry_number": 1, "searched": {"relaxations by the learned potential": 176, "constitutions ranked by DFT": 2, "forms that DFT began to relax": 3}, "other_forms": [{"form": "HSO₃⁻", "spin": "singlet", "the_ligands'_movable_protons_are_on": {"S": 1}, "free_energy_above_it_with_no_outer_waters_kJ_per_mol": {"ωB97M-V": 0.1, "PBE0-D3(BJ)": -12.4, "r²SCAN-D4": -10.5, "LC-ωPBE-D3(BJ)": -19.4}}], "forms_compared_with_outer_waters": {"about": "Each is from its own search, and as DFT left it. Their free energies are by ωB97M-V and the learned potential's vibrations, and are unsure by about 10 kJ/mol. ", "forms": [{"form": "HSO₃⁻", "spin": "singlet", "the_ligands'_movable_protons_are_on": {"O": 1}, "free_energy_kJ_per_mol": 0}, {"form": "HSO₃⁻", "spin": "singlet", "the_ligands'_movable_protons_are_on": {"S": 1}, "free_energy_kJ_per_mol": 15}]}, "its_clusters_with_outer_waters": [{"hydrogen_bonds_given_to_the_outer_waters": 1, "hydrogen_bonds_taken_from_them": 7, "ωB97M-V_charge_on_them_e": -0.31, "ωB97M-V_chemical_potential_less_that_with_no_outer_waters_kJ_per_mol": 1.4}, {"hydrogen_bonds_given_to_the_outer_waters": 1, "hydrogen_bonds_taken_from_them": 5, "ωB97M-V_charge_on_them_e": -0.25, "ωB97M-V_chemical_potential_less_that_with_no_outer_waters_kJ_per_mol": 1.4}, {"hydrogen_bonds_given_to_the_outer_waters": 1, "hydrogen_bonds_taken_from_them": 6, "ωB97M-V_charge_on_them_e": -0.27, "ωB97M-V_chemical_potential_less_that_with_no_outer_waters_kJ_per_mol": -0.4}]}, {"species": "[Hf(SO₃)(OH)₂(H₂O)₃]", "spin": "singlet", "coordination_number": 7, "shape": "pentagonal bipyramidal", "opposite_each_other": ["H₂O and H₂O", "H₂O and OH"], "bonds_to_the_centre": [{"donor": "O of SO₃", "B3LYP-D4_lengths_Å": [2.192, 2.193], "ωB97M-V_bond_orders": [0.49, 0.5]}, {"donor": "OH", "B3LYP-D4_lengths_Å": [1.999, 2.045], "ωB97M-V_bond_orders": [0.87, 0.76]}, {"donor": "H₂O", "B3LYP-D4_lengths_Å": [2.269, 2.278, 2.326], "ωB97M-V_bond_orders": [0.36, 0.35, 0.3]}], "ωB97M-V_charges_e": {"Hf": 1.67, "SO₃": -1.31, "H₂O, on average": 0.2, "OH, on average": -0.48}, "most_positive_proton": {"on": "O", "ωB97M-V_charge_e": 0.443, "B3LYP-D4_bond_length_Å": 0.971}, "ωB97M-V_levels_eV": {"highest filled": -9.197, "lowest empty": 0.603}, "ωB97M-V_dipole_D": 17.78, "ωB97M-V_SMD_solvation_energy_kJ_per_mol": -252.1, "CCSD_T1_diagnostic": 0.0166, "B3LYP-D4_zero_point_energy_kJ_per_mol": 288.7, "symmetry_number": 1, "searched": {"relaxations by the learned potential": 220, "constitutions ranked by DFT": 32, "forms that DFT began to relax": 9}, "other_forms": [{"form": "[Hf(HSO₃)(OH)₃(H₂O)₂]", "spin": "singlet", "shape": "octahedral", "donors": {"O of HSO₃": 1, "OH": 3, "H₂O": 2}, "the_ligands'_movable_protons_are_on": {"O": 1}, "free_energy_above_it_with_no_outer_waters_kJ_per_mol": {"ωB97M-V": 0.2, "PBE0-D3(BJ)": -8.9, "r²SCAN-D4": -3.6, "LC-ωPBE-D3(BJ)": -3.4}}, {"form": "[Hf(SO₃)(OH)₂(H₂O)₂]", "spin": "singlet", "shape": "octahedral", "donors": {"O of SO₃": 2, "H₂O": 2, "OH": 2}, "free_energy_above_it_with_no_outer_waters_kJ_per_mol": {"ωB97M-V": -2.4, "PBE0-D3(BJ)": -9.7, "r²SCAN-D4": -2.7, "LC-ωPBE-D3(BJ)": -7.0}}], "B3LYP-D4_harmonic_wavenumbers_cm⁻¹": "55 66 70 98 122 141 150 153 165 167 188 194 223 232 255 258 260 281 292 301 323 326 334 350 446 457 500 523 540 546 563 580 650 736 759 842 1070 1538 1578 1582 3739 3740 3746 3821 3822 3823 3830 3841", "B3LYP-D4_atoms_Å": "Hf 0.000 0.000 0.000; O -0.018 -2.142 0.466; S 1.517 -2.496 0.256; O 1.952 -0.997 -0.046; O 2.074 -2.862 1.584; O -2.134 -0.768 -0.074; O 1.594 1.523 -0.573; O 0.019 0.503 1.934; O 0.028 -0.667 -2.228; O -1.008 1.678 -0.591; H 0.368 -0.071 2.630; H 1.302 2.282 -1.104; H -2.242 -1.733 -0.117; H -0.589 -0.226 -2.836; H -1.960 1.800 -0.478; H 2.435 1.210 -0.945; H 0.875 -0.726 -2.699; H -2.811 -0.374 -0.648", "forms_compared_with_outer_waters": {"about": "Each is from its own search, and as DFT left it. Their free energies are by ωB97M-V and the learned potential's vibrations, and are unsure by about 10 kJ/mol. ", "forms": [{"form": "[Hf(SO₃)(OH)₂(H₂O)₃]", "spin": "singlet", "shape": "pentagonal bipyramidal", "donors": {"O of SO₃": 2, "H₂O": 3, "OH": 2}, "free_energy_kJ_per_mol": 0}, {"form": "[Hf(HSO₃)(OH)₃(H₂O)₂]", "spin": "singlet", "shape": "octahedral", "donors": {"O of HSO₃": 1, "OH": 3, "H₂O": 2}, "the_ligands'_movable_protons_are_on": {"O": 1}, "free_energy_kJ_per_mol": 21}]}, "its_clusters_with_outer_waters": [{"hydrogen_bonds_given_to_the_outer_waters": 6, "hydrogen_bonds_taken_from_them": 7, "ωB97M-V_charge_on_them_e": 0.09, "B3LYP-D4_bonds_to_the_centre_Å": {"O of SO₃": [2.23, 2.263], "OH": [1.979, 2.102], "H₂O": [2.21, 2.26, 2.275]}, "ωB97M-V_chemical_potential_less_that_with_no_outer_waters_kJ_per_mol": -22.8}], "the_first_cluster's_B3LYP-D4_atoms_Å": "Hf 0.000 0.000 0.000; O 0.908 -2.054 0.279; S 2.417 -1.650 0.608; O 2.158 -0.109 0.551; O 2.658 -2.014 2.041; O -1.549 -1.449 -0.621; O 0.897 2.071 -0.115; O -0.539 0.143 1.898; O 0.743 -0.226 -2.138; O -1.562 1.209 -0.719; H -0.198 -0.378 2.658; H 0.882 2.544 -1.013; H -1.634 -2.432 -0.413; H 0.209 0.298 -2.783; H -1.537 2.135 -0.438; H 1.821 2.082 0.183; H 1.711 -0.079 -2.335; H -2.460 -1.111 -0.812; O -0.323 -3.762 2.103; H 0.093 -3.117 1.486; H 0.441 -4.308 2.389; O -3.859 -0.082 -1.037; H -3.133 0.593 -0.951; H -4.137 -0.044 -1.964; O 0.861 3.258 -2.455; H 1.693 3.018 -2.932; H 0.158 2.761 -2.925; O 2.227 -4.680 2.868; H 2.507 -3.789 2.563; H 2.694 -5.301 2.289; O 1.003 -3.152 -2.270; H 0.670 -2.341 -2.693; H 0.950 -2.914 -1.315; O -1.037 1.426 -3.341; H -1.751 1.257 -3.973; H -1.428 1.360 -2.428; O 3.175 2.498 -3.743; H 3.070 2.450 -4.705; H 3.299 1.566 -3.451; O 0.550 -1.575 3.840; H 0.039 -2.347 3.527; H 1.376 -1.650 3.311; O 3.359 0.003 -2.559; H 3.771 0.181 -1.699; H 3.571 -0.947 -2.766; O -1.968 -3.992 -0.103; H -1.559 -4.524 -0.826; H -1.424 -4.158 0.699; O 3.660 -2.651 -2.965; H 3.807 -2.943 -3.878; H 2.738 -2.928 -2.748; O -0.736 -5.275 -2.221; H -1.305 -5.292 -3.006; H -0.111 -4.524 -2.369"}], "run_times": ["a search by a learned potential (OrbMol-v2, with a cheap continuum), with single points by B3LYP-D4 in C-PCM water in PySCF, 3 runs (3 to 18 atoms): 18 to 164 s each on 8 vCPUs (AMD EPYC).", "relaxation of the likeliest forms by B3LYP-D4 in C-PCM water, in PySCF, 2 runs (18 to 21 atoms): 314 to 611 s each on 8 vCPUs (AMD EPYC).", "a search by a learned potential (OrbMol-v2, with a cheap continuum), with single points and forces by B3LYP-D4 in C-PCM water in PySCF (21 atoms): 214 s on 8 vCPUs (AMD EPYC).", "relaxation of the likeliest forms by B3LYP-D4 in C-PCM water, in PySCF, 2 runs (3 to 5 atoms): 17 to 62 s each on 4 vCPUs (AMD EPYC).", "vibrations by B3LYP-D4 in C-PCM water, in PySCF, 4 runs (3 to 12 atoms): 5 to 464 s each on 4 vCPUs (AMD EPYC).", "def2-TZVPD single points in PySCF, in four functionals in SMD water, and in ωB97M-V also in C-PCM and a vacuum, 12 runs (3 to 21 atoms): 11 to 690 s each on 4 vCPUs (AMD EPYC, Intel Xeon).", "vibrations by B3LYP-D4 in C-PCM water, in PySCF, 4 runs (15 to 18 atoms): 211 to 423 s each on 16 vCPUs (AMD EPYC, Intel Xeon).", "a search for forms with more bound waters by a learned potential (OrbMol-v2, with a cheap continuum), with single points by B3LYP-D4 in C-PCM water in PySCF, 2 runs (21 atoms): 81 to 96 s each on 8 vCPUs (AMD EPYC).", "a search of outer waters by a learned potential (OrbMol-v2, with a cheap continuum), 11 runs (41 to 54 atoms): 324 to 1,064 s each on 32 vCPUs (AMD EPYC, Intel Xeon).", "relaxation with outer waters by B3LYP-D4 in C-PCM water, in PySCF, 16 runs (41 to 54 atoms): 305 to 1,146 s each on 16 vCPUs (AMD EPYC, Intel Xeon).", "a search of outer waters by a learned potential (OrbMol-v2, with a cheap continuum), with a closed-shell stand-in for the centre, 5 runs (51 to 54 atoms): 645 to 1,704 s each on 32 vCPUs (AMD EPYC, Intel Xeon).", "vibrations with outer waters by B3LYP-D4 in C-PCM water, in PySCF, 12 runs (41 to 54 atoms): 1,179 to 2,496 s each on 32 vCPUs (AMD EPYC, Intel Xeon).", "def2-TZVPD single points in PySCF, in three functionals in SMD water, 3 runs (51 atoms): 943 to 1,152 s each on 16 vCPUs (AMD EPYC, Intel Xeon).", "def2-TZVPD single points in PySCF, in three functionals in SMD water, 6 runs (41 atoms): 715 to 1,202 s each on 8 vCPUs (AMD EPYC, Intel Xeon).", "a search by a learned potential (OrbMol-v2, with a cheap continuum), with single points and forces by B3LYP-D4 in C-PCM water in PySCF (24 atoms): 615 s on 16 vCPUs (AMD EPYC).", "def2-TZVPD single points in PySCF, in three functionals in SMD water, 2 runs (54 atoms): 671 to 875 s each on 32 vCPUs (Intel Xeon)."]}